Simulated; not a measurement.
{"formula": "ScVZn4", "space_group": "F-43m", "property": "electric field gradients and quadrupole couplings", "method": {"name": "r²SCAN", "program": "dft", "known_error": "In our tests on 74 crystals, none a known magnet or with a U, 83 quadrupole couplings lay typically 10% from the measured ones, but small ones can be far off, and in four salts with nearly degenerate d orbitals Fe's Mössbauer splittings were mostly 1.6 to 3 times too large."}, "notes": ["The gradients are for atoms at rest. Vzz is the tensor's principal value of largest size. A coupling is the size of eQVzz/h, for the isotope's tabulated quadrupole moment Q (Stone, IAEA, INDC(NDS)-0833, 2021).", "The gradients are those of the magnetic state, whose order, uneven filling of the orbitals or slight distortion can give a site a gradient or an asymmetry that the structure's symmetry forbids. Where it makes a site's atoms differ, the largest is given. An NQR line leaves out the hyperfine field of that order, which would split it.", "The remaining notes are on the crystal's structure and ground state.", "r²SCAN can give a metal moments that are too large, or that the real one lacks, and can choose the wrong order."], "values": {"sites": {"Sc": {"Vzz_1e21_V_per_m2": 0.0}, "V": {"Vzz_1e21_V_per_m2": 0.0}, "Zn": {"Vzz_1e21_V_per_m2": 1.19, "asymmetry": 0.0, "Vzz_axis": "along ⟨111⟩", "isotope": "67Zn", "quadrupole_coupling_size_MHz": 3.52, "highest_NQR_line_MHz": 1.06}}}, "structure": {"cell": {"a": 7.162}, "sites": [["Sc", "4a", 0, 0, 0], ["V", "4c", 0.25, 0.25, 0.25], ["Zn", "16e", 0.6246, 0.6246, 0.6246]], "relaxed_in": "r²SCAN", "starting_structure": "a calculated one from the Alexandria database"}, "ground_state": {"method": "r²SCAN", "program": "dft", "energy_above_hull_meV_per_atom": 0, "magnetic_order": "ferromagnetic"}, "notes_on_the_results": {"notes": ["Among the atoms of Zn, Vzz lies along 4 different directions."]}, "run_times": {"this_property": ["r²SCAN single point with electric field gradients (6 atoms, 16×16×16 k-mesh, spin-polarised): 30 s on 16 vCPUs (AMD EPYC).", "r²SCAN single point with electric field gradients (6 atoms, 2,000 k-points, spin-polarised): 36 s on 4 vCPUs (AMD EPYC).", "Together these used 10 vCPU-minutes."]}}